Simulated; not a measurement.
{"formula": "Al2CO", "space_group": "R-3m", "property": "lattice thermal conductivity", "of": {"temperature_K": 300}, "method": {"name": "the phonons' Boltzmann equation with three-phonon, four-phonon and isotope scattering, and wave-like tunnelling between branches, on forces from r²SCAN", "program": "The DFT code, phono3py 4.13 and FourPhonon 1.3, with our own scripts for the force constants", "known_error": "In our test of r²SCAN near 300 K on 44 crystals that are bonded in three dimensions, it lay typically 13% above single crystals' measured values and 50% above polycrystals', and one in ten was off by a factor of 2."}, "notes": ["The crystal is taken as perfectly ordered, and any mixing of its elements on one kind of site, as in a solid solution, would usually lower the conductivity, and greatly if their masses differ widely.", "The conductivity is a mean over directions, for the perfect lattice as it is at 0 K, whether or not that survives to this temperature.", "The force constants were fitted to the forces in 108 randomly displaced supercells, with Born charges found by perturbation theory with r²SCAN.", "The strongest bonds set the cubic forces' share, which says little of a loosely held atom.", "The carriers' medians are weighted by the heat that each mode carries, and that of the free path needn't be the product of the other two. These medians follow whichever modes still carry the heat, so more scattering can raise them.", "Branches are counted from the lowest at each wavevector.", "The phonons' mesh has 1,521 wavevectors, and a listed mode's share of the heat is that of all its equivalent wavevectors together. The modes nearest Γ also stand for the longer waves that the mesh misses, so their shares, and those of the lowest frequencies, depend on the mesh.", "Tunnelling between branches is in the conductivity, and is left out of the shares of the heat and of the medians.", "The grains' walls are taken to scatter every phonon. The values by axis within one grain have the bulk crystal's tunnelling.", "An element's sites are numbered in the order in which the structure lists them.", "Wavevectors q are in the reciprocal axes of the conventional cell.", "The remaining notes are on the crystal's structure and ground state.", "The gap in r²SCAN is typically 20 to 30% too narrow, by our tests."], "structure": {"cell": {"a": 3.063, "c": 29.256}, "sites": [["Al", "3a", 0, 0, 0], ["Al", "3b", 0, 0, 0.5], ["Al", "6c", 0, 0, 0.2374], ["C", "6c", 0, 0, 0.1225], ["O", "6c", 0, 0, 0.3019]], "relaxed_in": "r²SCAN", "starting_structure": "a calculated one from the Alexandria database"}, "values": {"conductivity_W_per_m_K": 16, "conductivity_by_axis_W_per_m_K": {"a": 15, "b": 15, "c": 18}, "isotopically_pure_conductivity_W_per_m_K": 16, "conductivity_in_100_nm_grains_W_per_m_K": 12, "conductivity_by_axis_within_one_100_nm_grain_W_per_m_K": {"a": 12, "b": 12, "c": 11}, "frequency_below_which_heat_is_carried_in_100_nm_grains_cm-1": {"50%": 228, "90%": 400}, "percent_of_heat_by_the_lowest_three_branches_in_100_nm_grains": 41, "lattice_thermal_diffusivity_mm2_per_s": 5.7, "isochoric_heat_capacity_MJ_per_m3_K": 2.77, "heat_carriers": {"median_free_path_nm": 17, "median_speed_km_per_s": 5.2, "median_lifetime_ps": 3.3, "percent_of_heat_capacity_that_carries_half_the_heat": 2.4}, "frequency_below_which_heat_is_carried_cm-1": {"50%": 181, "90%": 378}, "percent_of_heat_by_frequency_cm-1": {"0 to 50": 10, "50 to 100": 18, "100 to 150": 15, "150 to 200": 11, "200 to 250": 13, "250 to 300": 10, "300 to 350": 9, "350 to 400": 6, "400 to 450": 4, "over 450": 4}, "percent_of_heat_by_branch": {"1": 16, "2": 16, "3": 20, "4": 8, "5": 8, "6": 5, "7 to 24": 27}, "modes_that_carry_the_most_heat": [{"branch": 3, "at": "q = (0, 0, 1/3)", "equivalent_wavevectors": 2, "frequency_cm-1": 42, "speed_km_per_s": 11, "lifetime_ps": 150, "percent_of_heat": 5.6}, {"branch": 1, "at": "q = (1/13, 0, 0)", "equivalent_wavevectors": 6, "frequency_cm-1": 55, "speed_km_per_s": 5.8, "lifetime_ps": 27, "percent_of_heat": 2.6}, {"branch": 2, "at": "q = (1/13, 0, 1/3)", "equivalent_wavevectors": 6, "frequency_cm-1": 64, "speed_km_per_s": 6.3, "lifetime_ps": 25, "percent_of_heat": 2.5}, {"branch": 2, "at": "q = (0, 0, 1/3)", "equivalent_wavevectors": 2, "frequency_cm-1": 22, "speed_km_per_s": 5.7, "lifetime_ps": 180, "percent_of_heat": 1.8}, {"branch": 1, "at": "q = (0, 0, 1/3)", "equivalent_wavevectors": 2, "frequency_cm-1": 22, "speed_km_per_s": 5.7, "lifetime_ps": 180, "percent_of_heat": 1.8}, {"branch": 1, "at": "q = (0, 1/13, 1/3)", "equivalent_wavevectors": 6, "frequency_cm-1": 62, "speed_km_per_s": 5.8, "lifetime_ps": 18, "percent_of_heat": 1.6}, {"branch": 3, "at": "q = (1/13, 0, 0)", "equivalent_wavevectors": 6, "frequency_cm-1": 100, "speed_km_per_s": 9.5, "lifetime_ps": 5.8, "percent_of_heat": 1.5}, {"branch": 3, "at": "q = (0, 1/13, 1/3)", "equivalent_wavevectors": 6, "frequency_cm-1": 106, "speed_km_per_s": 9.7, "lifetime_ps": 5.9, "percent_of_heat": 1.4}], "heat_capacity_weighted_anharmonic_linewidth_percent_of_frequency": 1.4, "cubic_forces_at_classical_thermal_displacements_percent_of_harmonic": 12, "four_phonon_percent_of_heat_carrying_phonons_scattering": 7, "tunnelling_percent_of_conductivity": 3}, "ground_state": {"method": "r²SCAN", "program": "dft", "energy_above_hull_meV_per_atom": 85, "magnetic_order": "none"}, "notes_on_the_results": {"notes": ["The conductivity would be 9% higher without four-phonon scattering, and 1% lower in the relaxation-time approximation.", "Tunnelling isn't calculated again for the mean values without four-phonon scattering, with one isotope of each element and in grains, but is held at 0.44 W/(m K).", "By the fitted force constants, the lowest optical mode at Γ is 155 cm⁻¹, moving the atoms mostly perpendicular to c, with 72% of its kinetic energy on Al (40% on Al1 and 21% on Al2) and 22% on O; and the lowest mode of the waves that double the cell, at q = (0, 0, 3/2), is 93 cm⁻¹, moving the atoms mostly perpendicular to c, with 78% of its kinetic energy on Al (45% on Al3 and 33% on Al2) and 21% on C.", "A separate calculation of its harmonic spectrum, by frozen waves, found no imaginary mode at its own wavevectors."]}, "run_times": {"this_property": ["Drawing of randomly displaced supercells: 1 s on 4 vCPUs (AMD EPYC).", "r²SCAN single point, 82 runs: from 6 s (24 atoms, 18 k-points) to 17 s (32 atoms, 24 k-points) on 4 vCPUs (AMD EPYC), summing to 15 min.", "r²SCAN single point, 30 runs: from 6 s (40 atoms, 24 k-points) to 14 s (40 atoms, 45 k-points) on 16 vCPUs (AMD EPYC), summing to 4.4 min.", "r²SCAN DFPT permittivity and Born charges with their ground state (8 atoms, 338 k-points, further k-points of its own for the field's response): 11 s on 16 vCPUs (AMD EPYC).", "phono3py and FourPhonon, phonon Boltzmann transport with three-phonon scattering and randomly sampled four-phonon processes, after a fit of force constants to given forces (8 atoms, 1,521 three-phonon q-points): 2.0 min on 16 vCPUs (Intel Xeon).", "Together these used 2.8 vCPU-hours."]}}